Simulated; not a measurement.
{"formula": "HfTi5C5", "space_group": "C2/m", "property": "orbital make-up of the electronic states", "method": {"name": "r²SCAN, with Löwdin's projections of the states", "program": "our DFT code", "known_error": "In our tests on 61 crystals, our DFT code and VASP agreed within 0.05 eV on a centre and 1 point on a share nine times in ten, but another choice of orbitals often changes a share by 10 to 60% of itself, and typically moves a centre by 0.1 eV, or by 0.3 for an early metal's d and 0.7 for a metal's p."}, "notes": ["Our DFT code projects the states on free atoms' orbitals, made orthogonal by Löwdin's method, and our own script averages over energy, so counts and shares are approximate.", "A shell's centre is the mean energy of the middle 80% of its filled states, over all its element's atoms, and its marks are the means around their 10% and 90% points. Its count includes its share of the bonds, so a formally empty shell has one too.", "Energies are from the Fermi level, and states are counted down to −17 eV. A shell may have gaps between its marks, so its centre is a mean and needn't be a level. Weight in a distant band can pull a mark far out, and the centre too.", "Densities of states are of both spins, and are converged to about 5%, except beside narrow peaks and in dips. Those at the Fermi level are averaged over about 0.1 eV, so beside a steep edge they take in its tail.", "The rest of the states lies in shells that aren't named, such as most elements' outer s, or in no orbital, as between the atoms. Most metals' empty p shells aren't projected on, so their neighbours' counts and shares take in part of that weight.", "These states are calculated without spin–orbit coupling, which would split Hf 5d."], "structure": {"cell": {"a": 9.813, "b": 4.397, "c": 6.217, "beta": 108.45}, "sites": [["Hf", "2a", 0, 0, 0], ["Ti", "2c", 0, 0, 0.5], ["Ti", "4i", 0.3226, 0, 0.6693], ["Ti", "4i", 0.3287, 0, 0.1532], ["C", "2b", 0, 0.5, 0], ["C", "4i", 0.1696, 0, 0.8277], ["C", "4i", 0.1704, 0, 0.3435]], "relaxed_in": "r²SCAN", "starting_structure": "a calculated one from the Alexandria database"}, "values": {"filled_shells": {"Hf 5d": {"electrons_per_atom": 3.0, "centre_eV": null, "lower_mark_eV": null, "upper_mark_eV": -1.5}, "Ti 3d": {"electrons_per_atom": 2.7, "centre_eV": -2.66, "lower_mark_eV": null, "upper_mark_eV": -0.6}, "C 2p": {"electrons_per_atom": 3.4, "centre_eV": -3.17, "lower_mark_eV": -4.9, "upper_mark_eV": -1.7}}, "states_at_the_fermi_level_per_eV_per_atom": 0.34, "mean_states_per_eV_per_atom_in_ranges_from_the_fermi_level": {"−1.5 to 0 eV": 0.31, "−0.3 to 0 eV": 0.35, "0 to 0.3 eV": 0.34, "0 to 1.5 eV": 0.41}, "shares_at_the_fermi_level_percent": {"Ti 3d": 77, "C 2p": 16, "Hf 5d": 4, "the rest": 3}, "states_at_the_fermi_level_per_eV_per_atom_of_its_element": {"Hf 5d": 0.14, "Ti 3d": 0.58, "C 2p": 0.12}}, "ground_state": {"method": "r²SCAN", "program": "our DFT code", "energy_above_hull_meV_per_atom": 75, "magnetic_order": "none"}, "notes_on_the_results": {"notes": ["Part of Hf 5d lies far down, among the s bands, which pull its lower mark down to −10.8 eV, and can pull its centre too, which comes out at −4.26 eV, so neither is given as a value.", "Part of Ti 3d lies far down, among the s bands, which pull its lower mark down to −7.3 eV, so that isn't given as a value.", "Within 1.5 eV of the Fermi level the density of states, per eV and atom and averaged over about 0.1 eV, is highest (0.51) at −1.00 eV. It stays above half of that from −1.23 to −0.68 eV. Within 1.5 eV of the Fermi level it is lowest (0.16) at −0.55 eV."]}, "run_times": {"this_property": ["Our DFT code, r²SCAN single point with density of states (11 atoms, 486 k-points, 3,179-point k-mesh for the density of states): 44 s on 16 vCPUs (AMD EPYC)."]}}